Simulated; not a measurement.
{"fragment": "CH3I", "formula": "CH3I", "face": "C54-TiSi₂(111)", "about": "Part of a network of reactions for the thermal atomic layer deposition of TiSi2 on itself. The slab was cut from the crystal at rev-vdW-DF2's lattice (a = 4.805, b = 8.267, c = 8.541 Å), and is 6.9 Å thick, with its lowest 42% of atoms held and Si outermost. In rev-vdW-DF2 it had the lowest surface energy of 26 endings of 9 low-index faces that aren't polar, each in its smallest cell, at chemical potentials midway between those of the film's equilibria with its two neighbouring solids. In rev-vdW-DF2's tests of this slab with Cl, CO and an adatom, a finer k-mesh than the energies' moved an energy of adsorption by up to 0.01 eV (1.1%), a wider cell (where the site was the same) by 0.006 eV (0.5%), and more held layers by 0.04 eV (3.5%), where the percentages are of those energies' mean size. The film is taken to be this form of the crystal, though it may grow in another, or be amorphous.", "method": "Plane-wave PAW DFT. rev-vdW-DF2 made the structures and vibrations, from starts that learned potentials proposed, and r²SCAN+rVV10, optB88-vdW and RPBE are single points on those structures. optB88-vdW is close kin to rev-vdW-DF2, so their agreement shows little, and RPBE has no dispersion, so it binds large fragments too weakly. A star marks what is adsorbed. Each fragment is alone in its cell on a clean face, where a film that grows is crowded and rough. Energies are electronic, with no zero-point energy unless they say so. The slab is Ti24Si48, with its lowest 30 atoms held, in a cell of 1.36 nm² by 25 Å, with a dipole correction. Its k-mesh is 2×2 shifted for structures and 3×3 for energies, which are extrapolated from a Gaussian smearing of 0.2 eV. Each energy had a search for lower electronic states. rev-vdW-DF2's also tested for a magnet, and the other methods have spin only where it found one. Free molecules and solids were relaxed in rev-vdW-DF2 too, in cells and meshes of their own, and each method has one cutoff for them and the slab. Atoms count as bonded within 1.22 times the sum of their covalent radii plus 0.1 Å, and hollows of different stacking aren't told apart. Wavenumbers are with the slab held still, so by the reduced mass the stretch of a bond to one of its atoms is too low, by up to about half where that atom is much the lighter.", "search": "The learned potential PET-MAD relaxed 40 starts, which were made by docking it at random sites. It then tried 16 changes to the lowest. Another learned potential relaxed 96 more starts. DFT relaxed 5 of the proposed structures.", "known_errors": ["Against 9 binding energies of H, O and small molecules on Ru, Rh and Ir, derived from measurements, the mean absolute error was 0.33 eV (29% of the mean size) in rev-vdW-DF2, 0.49 (43%) in r²SCAN+rVV10, 0.33 (29%) in optB88-vdW and 0.29 (25%) in RPBE. In rev-vdW-DF2, all of them were too strong. RPBE's error is mostly that of NH₃ and two alkanes, which it binds too weakly or not at all. In rev-vdW-DF2, 7 differences between them of over 0.2 eV (0.61 on average) were 25% off, and 100% had the right sign. So rev-vdW-DF2 missed our pass mark (0.2 eV and 25%, with differences under 50% off and 85% right in sign). Trends between faces are barely tested. No measured case had a halogen, a precursor or a large ligand, or was on Mo or a compound.", "A random 75 early fragments were searched again, about three times as hard and from another seed. In rev-vdW-DF2 that found a state over 0.1 eV lower (3% of a mean formation energy) in 6 of them, by at most 0.8 eV. The larger ones among them had had about 50 to 65 starts on PET-MAD, where later ones have 112."], "adsorption_energy_eV": {"reaction": "CH3I(g) → CH3I*", "rev-vdW-DF2": -0.57, "r²SCAN+rVV10": -0.59, "optB88-vdW": -0.58, "RPBE": 0.08, "range": "0.67 eV, 147% of their mean size (0.02 eV without RPBE)", "signs": "differ, but only by RPBE's"}, "formation_energy_eV": {"reaction": "CH4(g) + HI(g) → CH3I* + H2(g)", "rev-vdW-DF2": 0.09, "r²SCAN+rVV10": 0.14, "optB88-vdW": 0.05, "RPBE": 0.82, "range": "0.77 eV, 280% of their mean size (0.09 eV without RPBE)", "signs": "agree"}, "desorption": {"about": "Whole, by detailed balance with an ideal gas, assuming that every collision sticks with no barrier, on 15 sites a nm². It may react sooner. The adsorbate's atoms vibrate harmonically on a rigid slab, with imaginary modes and those under 50 cm⁻¹ raised to that, which understates the entropy of what is loosely bound.", "°C": [200, 300, 400], "rev-vdW-DF2_zero_point_change_on_adsorbing_eV": 0.01, "free_energy_of_adsorption_at_10_Pa_eV": {"rev-vdW-DF2": [0.56, 0.78, 1.0], "r²SCAN+rVV10": [0.54, 0.76, 0.98], "optB88-vdW": [0.55, 0.77, 0.99]}, "log10_rate_constant_per_s": {"rev-vdW-DF2": [9.8, 10.6, 11.2], "r²SCAN+rVV10": [9.5, 10.5, 11.1], "optB88-vdW": [9.7, 10.5, 11.1], "range": [0.3, 0.1, 0.1]}, "unbound_at_this_structure_or_too_weakly_bound_for_a_rate_in": ["RPBE"]}, "in_rev-vdW-DF2": {"bonded": "I to 1 Ti", "bonds_to_the_slab_Å": {"I5–Ti(s)": [3.0]}, "own_bonds_Å": {"C1–H2": 1.09, "C1–H3": 1.09, "C1–H4": 1.09, "C1–I5": 2.19}, "bader_charge_e": -0.0, "bader_charges_e": {"C1": -0.18, "H2": 0.05, "H3": 0.05, "H4": 0.06, "I5": 0.03}, "work_function_eV": {"clean": 4.68, "with_it": 4.23}, "d_band_centre_of_the_bonded_atoms_when_clean_eV": 1.13, "largest_move_of_a_slab_atom_Å": 0.13, "wavenumbers_cm-1": "32 48 69 70 96 128 449 828 835 1193 1396 1400 2972 3086 3106", "poses_and_their_eV_above_it_on_the_structures_mesh": [["I to 1 Ti", 0.0], ["I to 1 Ti", 0.03], ["no bond to the slab", 0.22]], "structure_Å": "C1 0.00 0.00 2.83; H2 -0.19 1.06 3.03; H3 0.25 -0.56 3.73; H4 0.74 -0.14 2.03; I5 -1.87 -0.86 2.08; Ti(s) -2.19 -0.41 -0.88"}, "run_times": ["a search for a fragment's poses with the learned potential PET-MAD (77 atoms): 153 s on 16 vCPUs (AMD EPYC).", "relaxations with a learned potential, and not DFT (77 atoms): 9 s on one shared H100.", "rev-vdW-DF2 relaxation of a slab, 6 runs (72 to 77 atoms): 25 to 179 s each on 16 vCPUs (AMD EPYC).", "rev-vdW-DF2 single point on a slab, with a search for lower electronic states, 3 runs (72 to 77 atoms): 14 to 378 s each on 16 vCPUs (AMD EPYC).", "r²SCAN+rVV10 single point on a slab, with a search for lower electronic states, 2 runs (72 to 77 atoms): 85 to 135 s each on 16 vCPUs (AMD EPYC).", "optB88-vdW single point on a slab, with a search for lower electronic states, 2 runs (72 to 77 atoms): 27 to 50 s each on 16 vCPUs (AMD EPYC).", "RPBE single point on a slab, with a search for lower electronic states, 2 runs (72 to 77 atoms): 19 to 52 s each on 16 vCPUs (AMD EPYC).", "rev-vdW-DF2 force constants of an adsorbate by finite differences in the DFT code (77 atoms): 482 s on 16 vCPUs (AMD EPYC)."]}